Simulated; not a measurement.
{"formula": "CaGd2Po4", "space_group": "P2/m", "property": "Bader charges", "method": {"name": "r²SCAN+rVV10, with Bader's analysis of the density", "program": "our DFT code", "known_error": "In our tests on over 100 crystals, our DFT code's and VASP's mean charges of an element differed by 0.01 e in the median, and by about 0.3 e at most, in perchlorates, where our DFT code's match a calculation with all the electrons."}, "notes": ["Sites are numbered by element in the order of the structure's list, and are given only where an element's atoms differ by 0.05 e or more.", "A Bader charge is not an oxidation state: in a salt it's usually smaller, and in an alloy it also counts how the atoms share the space.", "Our own script averages the atoms' charges, and gives any maximum of the density on a bond between two like atoms of a non-metal or metalloid to those atoms.", "The values leave out spin–orbit coupling.", "The remaining notes are on the crystal's structure and ground state.", "Nearly all the compounds of Po from which the hull is built are copies of like elements' compounds, so a missing competing phase is likelier than usual.", "The ground state's band edges weren't searched for again with spin–orbit coupling, so its gap with that may be too wide. The ground state's two gaps alone don't show whether spin–orbit coupling has inverted the bands.", "Without spin–orbit coupling, the gap in r²SCAN+rVV10 of a compound of Pb, Bi or Po can be far wider than the real one, as it is in PbTe and Bi₂Te₃.", "With spin–orbit coupling a gap in r²SCAN+rVV10 is usually too narrow, unless the bands are inverted, so it needn't be nearer the real one than the gap without.", "r²SCAN+rVV10 can choose the wrong magnetic order, or give one to a crystal that really has none."], "values": {"mean_charges_e": {"Ca": 1.44, "Gd": 1.68, "Po": -1.2}, "charges_of_unlike_sites_e": {"Po1": -1.17, "Po2": -1.24}, "mean_basin_volumes_Å3": {"Ca": 15.1, "Gd": 19.7, "Po": 50.9}}, "structure": {"cell": {"a": 7.718, "b": 4.505, "c": 7.826, "beta": 108.17}, "sites": [["Ca", "1a", 0, 0, 0], ["Gd", "1f", 0, 0.5, 0.5], ["Gd", "1g", 0.5, 0, 0.5], ["Po", "2m", 0.2516, 0, 0.7472], ["Po", "2n", 0.2612, 0.5, 0.2469]], "relaxed_in": "r²SCAN+rVV10", "starting_structure": "a guess, made by putting other elements into another crystal's structure, with its cell estimated from like compounds, by learned potentials and a fit to DFT's volumes"}, "ground_state": {"method": "r²SCAN+rVV10", "program": "our DFT code", "energy_above_hull_meV_per_atom": 15, "magnetic_order": "antiferromagnetic"}, "run_times": {"this_property": ["Our DFT code, r²SCAN+rVV10 single point with Bader charges (14 atoms, 80 k-points, spin-polarised): 4.2 min on 16 vCPUs (Intel Xeon)."]}}